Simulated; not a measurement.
{"formula": "Tl2InPaSe4", "space_group": "P2/m", "property": "plasma frequency and Fermi velocity", "method": {"name": "r²SCAN+rVV10", "program": "The DFT code and BoltzTraP2 26.3.1", "known_error": "In our tests on 28 metals, its plasma frequencies missed the measured ones by 13% in the median and were mostly too high, most of all in the magnets Fe and FeSn, at 1.7 and 2.6 times the measured."}, "notes": ["BoltzTraP2 interpolated the bands from 901 irreducible k-points. The sums over the Fermi surface are at 300 K, without spin–orbit coupling. The plasma frequency is Drude's, unscreened. All electrons are taken to have one mean free path λ, which isn't calculated. Correlations that make electrons heavier are left out.", "In reality an actinide's 5f bands are much changed by spin–orbit coupling and by correlation, which are left out, so these figures are only a rough guide wherever those bands reach the Fermi level.", "These are the figures of the magnetic order that is given, and can change much with that order.", "The remaining notes are on the crystal's structure and ground state.", "Few compounds of Pa have been made, so a missing competing phase is likelier than usual.", "A partly filled 5f shell has several states in r²SCAN, and a calculation can end in one that is up to 0.1 eV per atom above the lowest, with another gap and another ranking of the magnetic orders.", "r²SCAN puts the filled 5f levels of protactinium too high and the empty ones too low, which can close a gap.", "r²SCAN+rVV10 can give a metal moments that are too large, or that the real one lacks, and can choose the wrong order."], "caution": "The crystal's structure or ground state is in some doubt; see the notes after the results.", "values": {"plasma_frequency_eV": 1.71, "rms_fermi_velocity_1e5_m_per_s": 2.82, "resistivity_times_mean_free_path_1e-16_ohm_m2": 51.7, "lowest_plasma_frequency_eV": 0.86, "highest_plasma_frequency_eV": 2.31, "resistivity_times_mean_free_path_along_best_axis_1e-16_ohm_m2": 28.2, "resistivity_times_mean_free_path_along_worst_axis_1e-16_ohm_m2": 177}, "structure": {"cell": {"a": 7.488, "b": 4.106, "c": 7.908, "beta": 106.92}, "sites": [["Tl", "1a", 0, 0, 0], ["Tl", "1e", 0.5, 0.5, 0], ["In", "1f", 0, 0.5, 0.5], ["Pa", "1g", 0.5, 0, 0.5], ["Se", "2m", 0.2521, 0, 0.7069], ["Se", "2n", 0.2738, 0.5, 0.2913]], "relaxed_in": "r²SCAN+rVV10", "starting_structure": "a calculated one from the Alexandria database"}, "ground_state": {"method": "r²SCAN+rVV10", "program": "dft", "energy_above_hull_meV_per_atom": 64, "magnetic_order": "antiferromagnetic", "kind_of_order_is_decided_in_this_method": false}, "notes_on_the_results": {"notes": ["The plasma frequency is 2.31 eV along b, 1.65 at 7° from the normal to the bc plane and 0.86 at 7° from c, with a root mean square of 1.71. On their own k-mesh, these sums have 0.41 states per eV and atom at the Fermi level.", "The resistivity times λ is 28.2 × 10⁻¹⁶ Ω m² along b, 58.8 at 7° from the normal to the bc plane and 177 at 7° from c, with a harmonic mean of 51.7.", "The remaining notes are on the crystal's structure and ground state.", "The ground state's moments on protactinium are the spins alone, without the orbital moments that spin–orbit coupling brings. The real moments on protactinium, and their order, may be quite different, or they may vanish.", "The magnetic order is undecided, since the lowest states are too close to rank with confidence."]}, "run_times": {"this_property": ["r²SCAN+rVV10 single point with band energies, 8 runs (16 atoms, 224 k-points, spin-polarised): from 51 s (bands at 336 k-points) to 5.2 min (bands at 320 k-points) on 16 vCPUs, summing to 17 min.", "BoltzTraP2, band interpolation and Boltzmann transport, 4 runs (16 atoms, 8 bands): from 2 s (336 irreducible k-points) to 5 s (901 irreducible k-points) on 4 vCPUs (AMD EPYC), summing to 13 s.", "Together these used 4.6 vCPU-hours."]}}